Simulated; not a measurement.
{"formula": "La5Ru2Pt", "space_group": "I4/mcm", "property": "optical response and colour of a metal", "method": {"name": "r²SCAN", "program": "dft", "known_error": "In our tests on 21 metals, its reflectance near 633 nm missed the measured one by 4 percentage points in the median, but by 19 to 28 in copper, TiN and AuAl₂, and in an earlier test by 38 in VN."}, "notes": ["The spectrum is that of independent particles, without local fields or spin–orbit coupling. The free electrons' damping isn't calculated, but taken as 0.1 eV. The transitions between bands are smeared by 0.1 eV, and their lifetimes, which would smooth peaks and dips, are left out.", "A reflectance is a flat surface's at normal incidence, and the colour is that of its mirror reflection in daylight. They and ε are means over polarisations. The film is free-standing and has that mean ε, and the sunlight is AM1.5G. The sphere is far smaller than the wavelength, and a value for a range is a mean over photon energy. The dip is the lowest clear local minimum from 390 to 750 nm, and its place is only rough.", "r²SCAN misplaces the f levels of La, so the transitions from or to them are unreliable.", "The lowest plasmon is taken as the first energy at which ε₁ rises through zero with an ε₂ under 2, or under 5 if that zero is sharp. The strongest peak of energy loss can lie far higher. Over 8 eV ε₁ often grazes zero, so the plasmon can be many eV wide, and another zero could have counted. Its energy hasn't been tested against measurement."], "structure": {"cell": {"a": 7.789, "c": 14.001}, "sites": [["La", "4c", 0, 0, 0], ["La", "16l", 0.1704, 0.6704, 0.1363], ["Ru", "8h", 0.3608, 0.8608, 0], ["Pt", "4a", 0, 0, 0.25]], "relaxed_in": "r²SCAN", "starting_structure": "a calculated one from the Alexandria database"}, "values": {"unscreened_plasma_energy_of_free_electrons_eV": 2.52, "least_unscreened_plasma_energy_over_polarisations_eV": 2.33, "polarisation_of_plasmon_and_onset": "along c", "lowest_plasmon_eV": 10.82, "interband_onset_eV": null, "reflectance_percent": {"450 nm": 55, "550 nm": 59, "633 nm": 61, "650 nm": 61}, "permittivity_at_633_nm": {"ε1": -4.8, "ε2": 24}, "dip_in_reflectance": {"wavelength_nm": 410, "reflectance_percent": 52}, "interband_ε2": {"0.5 eV": 99, "0.75 eV": 63, "1 eV": 51, "1.25 eV": 38, "1.5 eV": 31, "2 eV": 24, "3 eV": 15, "5 eV": 7.3}, "plasmonic_quality_−ε1/ε2_at_633_nm": 0.2, "colour_CIELAB": {"L*": 81, "a*": -1, "b*": 3, "C*": 3}, "sunlight_absorbed_by_an_opaque_piece_percent": 37, "daylight_through_a_10_nm_film_percent": 20, "width_of_hyperbolic_range_eV": 0.0, "absorption_of_a_small_sphere_in_water_um2_per_um3": {"400 to 700 nm": 14, "700 to 1350 nm": 4.2}, "mean_interband_ε2_from_800_to_2500_nm": 52}, "ground_state": {"method": "r²SCAN", "program": "dft", "energy_above_hull_meV_per_atom": 46, "magnetic_order": "none"}, "notes_on_the_results": {"notes": ["The free electrons' plasma energy is 2.52 eV (2.3 across c and 2.9 along c). The plasmon is given for light polarised along c, where the crystal conducts best. That polarisation's ε₁ first rises through zero at 1.89 eV, but with an ε₂ of 23 that is too damped to count as a plasmon. The lowest zero that is sharp, or has little loss, is the plasmon at 10.82 eV.", "For light polarised along c, the ε₂ of the transitions between bands is already over 1 at 0.3 eV, the lowest energy that is looked at, so no onset is given. A clear window, in which it stays under 1 just above the plasmon, is looked for only where the plasmon lies under 5 eV.", "At 633 nm, by axis, ε is −7.5 + 25i across c and 0.72 + 23i along c. Depending on the polarisation, it reflects 63% across c and 55% along c, a contrast of 8 points.", "The absorption of a small sphere of it in water has no strong, clear peak between 0.5 and 5 eV, but rises to 68 μm² per μm³ by 5 eV. The sphere's plasmon needs ε₁ near −3.5 and a small ε₂.", "From 0.3 eV, the lowest energy that is looked at, to 0.83 eV, ε₁ is negative for one polarisation and positive for another, and that is the widest of several such stretches. But to count as hyperbolic it has to be larger in size than ε₂ in both, and no such range is 0.05 eV wide. Within that stretch it comes nearest at 0.49 eV, where ε is 6.7 + 102i across c and −33 + 114i along c."]}, "run_times": {"this_property": ["r²SCAN single point with independent-particle optics (16 atoms, 147 k-points, 375 bands, k·p interpolation between the k-points): 5.2 min on 4 vCPUs (AMD EPYC)."]}}